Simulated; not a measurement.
{"material": "amorphous Al₇₈Zr₂₂ oxide", "nominal_atomic_percent": {"Al": 29.89, "O": 61.69, "Zr": 8.43}, "how_its_cells_were_made": "The learned potential PET-MAD-S 1.6 cooled 6 melts of about 100 atoms (starting temperature 3500 to 4100 K) at 76 to 90 K/ps, with its pressure corrected to DFT's, to 45% of their starting temperature, and then to 300 K in a few ps. VASP, in r²SCAN+rVV10 without spin, then relaxed each glass's atoms and volume at 0 K. Springs kept the hot anions from pairing. So fast a quench leaves more disorder than a real glass has, and the composition may really crystallise or unmix.", "cell": "Number 3 of 6. One cell's values scatter about the glass's.", "atoms_in_the_cell": {"Al": 30, "O": 61, "Zr": 8}, "structure": {"method": "A learned potential's quench, last relaxed in r²SCAN+rVV10 by our DFT code.", "cubic_cell_side_angstrom": 10.171, "positions_angstrom": {"Al": [[2.01, 0.02, 5.05], [1.45, 5.35, 4.56], [4.02, 6.69, 9.2], [0.92, 1.5, 7.05], [1.11, 7.7, 2.94], [7.65, 0.35, 3.81], [0.49, 4.28, 7.43], [3.37, 10.15, 0.46], [5.08, 6.73, 6.76], [0.09, 2.2, 4.37], [1.73, 7.35, 6.99], [5.32, 8.09, 1.14], [0.86, 10.16, 2.1], [5.52, 3.77, 1.43], [5.08, 9.69, 8.55], [3.24, 2.08, 8.06], [4.76, 4.1, 4.39], [9.29, 9.21, 6.16], [9.67, 2.74, 1.02], [9.05, 5.4, 3.01], [8.69, 6.52, 6.95], [7.56, 8.38, 9.01], [4.65, 0.99, 2.81], [8.48, 8.2, 1.45], [6.73, 0.66, 1.07], [2.59, 3.93, 10.04], [0.48, 9.34, 9.37], [6.63, 8.89, 6.36], [1.06, 6.54, 10.01], [3.68, 8.32, 4.55]], "O": [[3.75, 0.66, 9.02], [7.26, 7.02, 6.05], [0.29, 0.26, 5.76], [9.26, 3.13, 9.38], [1.68, 2.99, 8.14], [8.28, 1.54, 0.67], [1.57, 9.86, 0.48], [4.77, 6.42, 0.67], [5.23, 8.04, 5.43], [0.47, 3.89, 3.84], [0.23, 6.35, 3.68], [0.16, 0.63, 8.39], [7.28, 2.59, 7.61], [3.07, 1.18, 1.83], [5.95, 8.18, 7.98], [10.13, 2.78, 6.25], [6.94, 7.97, 0.49], [8.1, 9.45, 7.49], [4.01, 3.15, 9.35], [8.53, 1.83, 4.38], [1.7, 9.34, 3.42], [1.75, 1.69, 4.35], [8.99, 9.14, 9.91], [3.47, 7.06, 7.51], [1.27, 3.36, 0.89], [5.78, 2.05, 1.7], [7.61, 9.78, 2.23], [6.0, 0.76, 4.04], [3.66, 4.04, 1.44], [5.06, 5.55, 5.37], [6.54, 4.16, 0.01], [4.14, 2.5, 3.78], [4.92, 7.59, 2.92], [9.58, 6.64, 0.68], [2.61, 1.04, 6.65], [4.16, 8.54, 9.82], [6.08, 3.14, 5.25], [8.9, 4.26, 1.64], [5.56, 0.14, 6.88], [1.39, 5.51, 6.34], [5.55, 4.86, 2.92], [7.91, 9.29, 5.03], [10.0, 7.65, 6.51], [7.95, 4.94, 4.36], [7.92, 6.87, 2.71], [8.89, 4.79, 6.95], [4.38, 2.85, 6.96], [0.28, 5.31, 8.91], [1.22, 7.88, 8.75], [8.12, 6.73, 8.59], [2.36, 8.59, 5.83], [3.78, 10.13, 4.36], [0.21, 1.63, 2.37], [1.91, 6.97, 1.47], [5.0, 9.86, 1.5], [9.97, 8.73, 2.22], [5.32, 5.64, 8.18], [2.63, 6.97, 3.92], [2.94, 4.58, 3.86], [6.53, 0.25, 9.47], [2.63, 5.63, 9.62]], "Zr": [[2.24, 2.86, 2.73], [8.62, 5.13, 9.85], [8.35, 1.3, 8.86], [5.67, 3.74, 8.36], [3.58, 6.02, 2.27], [7.98, 3.4, 5.67], [4.76, 1.4, 5.57], [6.5, 6.58, 4.12]]}}, "density": {"method": "The volume that VASP's r²SCAN+rVV10 gave after the learned potential's quench.", "known_error": "It was 4% from the measured density (root mean square) in 45 oxide glasses and dense films.", "g_per_cm3": 3.97}, "thermal_conductivity": {"method": "Calculated by the harmonic theory of Allen and Feldman, in r²SCAN+rVV10 without spin, by our plane-wave PAW DFT code. That relaxed the cell's atoms again at its volume, to 0.003 eV/Å, and found its force constants by perturbation theory, at 500 eV and Γ. They were interpolated to 4×4×4 wavevectors, with the long-ranged forces of the Born charges. A mode's diffusivity sums its couplings to the others by the heat flux, and we gave that sum's delta function a Gaussian's standard deviation of 1.5 meV, which is four spacings of the lower half of the modes. The modes have Bose–Einstein statistics, and the structure is frozen at every temperature. Anharmonicity, the long free paths of sound waves, any electrons' heat and a film's interfaces are left out.", "known_error": "It usually reads low, and it failed its check on films. For about 55 bulk oxide glasses at room temperature, it gave a median 0.8 of the measured value, and 0.65 to 1.1 for eight in ten. About a quarter of those were measured as diffusivities, which we multiplied by our own heat capacities. For 19 oxide and nitride films the median was 0.8 too, but that range was 0.5 to 1.6, and it predicted the changes between one laboratory's films no better than assuming none. In–Zn and In–Ga–Zn oxides read 0.45 to 0.75, and no oxide of Hf or Zr could be checked. Other temperatures are nearly unchecked, and the cold values can be much lower still, as Si₃N₄'s was at 100 K.", "cautions": ["Some of these results are doubtful; see the notes after them."], "at_300_k_w_per_m_k": 1.38, "along_x_y_and_z_at_300_k_w_per_m_k": [1.35, 1.41, 1.37], "by_temperature_w_per_m_k": {"100 K": 0.512, "150 K": 0.818, "200 K": 1.06, "250 K": 1.24, "300 K": 1.38, "400 K": 1.55, "500 K": 1.65, "600 K": 1.71}, "notes_on_the_results": {"cautions": ["In this cell, halving or doubling the Gaussian changes the value at 100 K by 10%."]}}, "dielectric_response": {"method": "Perturbation theory in r²SCAN+rVV10 by our DFT code, on a shifted 2×2×2 mesh, with the ions' part from the harmonic modes at Γ. One soft mode can dominate that part in a cell.", "known_error": "These weren't themselves checked against measurements. In 356 oxide cells both constants were a median 2% above those of a method in VASP, whose static constant erred by about 25% against measured oxides. That one was 1.6 to 1.8 times too high for five of nine films with much La or Zr, and only 0.4 to 0.6 of the four highest measured constants, those of Nb₂O₅, SrTa₂O₆, LaLuO₃ and a bismuth borate.", "electronic_dielectric_constant": 3.36, "static_dielectric_constant": 15.8, "mean_born_charges_e": {"Al": 2.92, "O": -2.04, "Zr": 4.59}}, "run_times": ["r²SCAN+rVV10 relaxation, perturbation theory with a field and Allen–Feldman sums in our DFT code (99 atoms): 375 s on 16 vCPUs (AMD EPYC)."]}